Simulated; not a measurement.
{"formula": "La2Ir4GaSn3", "space_group": "P-4m2", "property": "Mössbauer parameters", "of": {"nucleus": "119Sn"}, "method": {"name": "r²SCAN", "program": "dft", "known_error": "In our tests its isomer shifts missed 27 measured ones by 0.12 mm/s on average, and its splittings were typically a quarter off, and too large for tin(II)."}, "notes": ["The parameters are for atoms at rest. Velocities are for the γ ray of 23.87 keV. The splitting has the sign of eQVzz, for the excited level's tabulated quadrupole moment Q of −132 mb (Stone, IAEA, INDC(NDS)-0833, 2021). A site's number counts its element's sites in the structure's order.", "The isomer shift is against CaSnO₃ or SnO₂, from the density at the nucleus by a straight line that is fitted to the measured shifts of 27 sites. How well it ranks similar crystals hasn't been tested.", "Spin–orbit coupling is left out, which can move the gradients at and beside Ir and Sn. In our tests it moved some heavy elements' by next to nothing, and Bi's in Bi₂Se₃ by over half."], "values": {"sites": {"Sn1": {"isomer_shift_mm_per_s": 1.57, "quadrupole_splitting_mm_per_s": 0.49, "Vzz_1e21_V_per_m2": -5.87, "asymmetry": 0, "Vzz_axis": "along c"}, "Sn2": {"isomer_shift_mm_per_s": 1.5, "quadrupole_splitting_mm_per_s": 0.59, "Vzz_1e21_V_per_m2": -7.15, "asymmetry": 0.02, "Vzz_axis": "along c (towards a neighbouring Ir)"}}, "mean_isomer_shift_mm_per_s": 1.52}, "structure": {"cell": {"a": 4.427, "c": 10.842}, "sites": [["La", "2g", 0, 0.5, 0.2551], ["Ir", "1a", 0, 0, 0], ["Ir", "1b", 0.5, 0.5, 0], ["Ir", "2g", 0, 0.5, 0.6279], ["Ga", "1c", 0.5, 0.5, 0.5], ["Sn", "1d", 0, 0, 0.5], ["Sn", "2g", 0, 0.5, 0.8682]], "relaxed_in": "r²SCAN", "starting_structure": "a calculated one from the Alexandria database"}, "ground_state": {"method": "r²SCAN", "program": "dft", "energy_above_hull_meV_per_atom": 32, "magnetic_order": "none"}, "notes_on_the_results": {"notes": ["By Löwdin's projections, Sn1's valence shell holds 1.28 s and 2.68 p electrons, of which the p orbital along the axis of Vzz holds 0.97 electrons, and the two across it 0.86 each on average; Sn2's valence shell holds 1.34 s and 2.85 p electrons, of which the p orbital along the axis of Vzz holds 0.98 electrons, and the two across it 0.94 each on average. These counts move charge from anions to cations, so they compare only between sites with like neighbours, and to about 0.03 electron. In our tests an imbalance of under 0.2 electron followed the gradient poorly. In a few test crystals an s electron was worth about +3.6 mm/s of shift, and a p electron −0.4."]}, "run_times": {"this_property": ["r²SCAN single point with electric field gradients (10 atoms, 1,960 k-points): 31 s on 16 vCPUs (AMD EPYC).", "r²SCAN single point with electric field gradients (10 atoms, 864 k-points): 63 s on 4 vCPUs (AMD EPYC).", "r²SCAN single point (10 atoms, 384 k-points): 47 s on 4 vCPUs (AMD EPYC).", "Together these used 16 vCPU-minutes."]}}